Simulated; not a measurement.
{"formula": "SnAsSe4", "space_group": "C2/m", "property": "orbital make-up of the electronic states", "method": {"name": "r²SCAN+rVV10, with Löwdin's projections of the states", "program": "our DFT code", "known_error": "In our tests on 61 crystals, our DFT code and VASP agreed within 0.05 eV on a centre and 1 point on a share nine times in ten, but another choice of orbitals often changes a share by 10 to 60% of itself, and typically moves a centre by 0.1 eV, or by 0.3 for an early metal's d and 0.7 for a metal's p."}, "notes": ["Our DFT code projects the states on free atoms' orbitals, made orthogonal by Löwdin's method, and our own script averages over energy, so counts and shares are approximate.", "A shell's centre is the mean energy of the middle 80% of its filled states, over all its element's atoms, and its marks are the means around their 10% and 90% points. Its count includes its share of the bonds, so a formally empty shell has one too.", "Energies are from the Fermi level, and states are counted down to −17 eV. A shell may have gaps between its marks, so its centre is a mean and needn't be a level. Weight in a distant band can pull a mark far out, and the centre too.", "Densities of states are of both spins, and are converged to about 5%, except beside narrow peaks and in dips. Those at the Fermi level are averaged over about 0.1 eV, so beside a steep edge they take in its tail.", "The rest of the states lies in shells that aren't named, such as most elements' outer s, or in no orbital, as between the atoms.", "These states are calculated without spin–orbit coupling, which would split Se 4p and Sn 5p."], "values": {"filled_shells": {"Sn 5s": {"electrons_per_atom": 1.3, "centre_eV": -7.86, "lower_mark_eV": -13.8, "upper_mark_eV": -5.5}, "Sn 5p": {"electrons_per_atom": 2.1, "centre_eV": null, "lower_mark_eV": null, "upper_mark_eV": -1.9}, "As 4s": {"electrons_per_atom": 1.8, "centre_eV": -10.75, "lower_mark_eV": -14.8, "upper_mark_eV": -3.7}, "As 4p": {"electrons_per_atom": 2.8, "centre_eV": null, "lower_mark_eV": null, "upper_mark_eV": -2.3}, "Se 4p": {"electrons_per_atom": 4.3, "centre_eV": -2.44, "lower_mark_eV": -5.8, "upper_mark_eV": -0.6}}, "states_at_the_fermi_level_per_eV_per_atom": 0.4, "mean_states_per_eV_per_atom_in_ranges_from_the_fermi_level": {"−1.5 to 0 eV": 0.78, "−0.3 to 0 eV": 0.34, "0 to 0.3 eV": 0.42, "0 to 1.5 eV": 0.17}, "shares_at_the_fermi_level_percent": {"Se 4p": 79, "As 4s": 16, "As 4p": 1, "Sn 5s": 1, "Sn 5p": 1, "the rest": 3}, "states_at_the_fermi_level_per_eV_per_atom_of_its_element": {"Sn 5s": 0.017, "Sn 5p": 0.015, "As 4s": 0.37, "As 4p": 0.033, "Se 4p": 0.47}}, "structure": {"cell": {"a": 13.783, "b": 3.708, "c": 6.508, "beta": 117.01}, "sites": [["Sn", "2a", 0, 0, 0], ["As", "2d", 0, 0.5, 0.5], ["Se", "4i", 0.1283, 0, 0.4645], ["Se", "4i", 0.3721, 0, 0.0494]], "relaxed_in": "r²SCAN+rVV10", "starting_structure": "a calculated one from the Alexandria database"}, "ground_state": {"method": "r²SCAN+rVV10", "program": "our DFT code", "energy_above_hull_meV_per_atom": 83, "magnetic_order": "none"}, "notes_on_the_results": {"notes": ["Part of Sn 5p lies far down, among the s bands, which pull its lower mark down to −13.5 eV, and can pull its centre too, which comes out at −5.58 eV, so neither is given as a value.", "Part of As 4p lies far down, among the s bands, which pull its lower mark down to −11.9 eV, and can pull its centre too, which comes out at −4.75 eV, so neither is given as a value.", "Within 1.5 eV of the Fermi level the density of states, per eV and atom and averaged over about 0.1 eV, is highest (1.17) at −0.95 eV. It stays above half of that from −2.18 to −0.38 eV, which reaches beyond those 1.5 eV. Within 1.5 eV of the Fermi level it is lowest (0.017) at +0.60 eV."]}, "run_times": {"this_property": ["Our DFT code, r²SCAN+rVV10 single point with density of states (6 atoms, 600 k-points, 4,332-point k-mesh for the density of states): 29 s on 16 vCPUs (AMD EPYC)."]}}